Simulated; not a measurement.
{"stack_from_the_bottom_up": "Mo(110) | Zr-terminated ZrSi(010)", "subject": "The electrical resistance and the adhesion of a clean, sharp join of two conductors, as at the floor of a via in a chip's wiring.", "series": ["Sharp joins with Mo(110) (what changes is the other conductor, and with it the match of the lattices)", "Sharp joins with Zr-terminated ZrSi(010) (what changes is the other conductor, and with it the match of the lattices)"], "method": {"structure": "Plane-wave PAW r²SCAN in our DFT code, at 0 K, with a smooth cutoff centred on 450 eV and no spin–orbit coupling. The slab has 120 atoms and 85 Å², with vacuum beyond it and a dipole correction. Its crystals share one plane lattice, at which each bulk was relaxed along the normal. Each lead's outer planes keep that bulk's spacing, and the upper ones move as one block. The rest was relaxed with 12 k-points in the plane and 0.2 eV of Gaussian smearing, without spin.", "search": "The learned potentials PET-MAD-XS and PET-MAD proposed forms, in 360 relaxations and short anneals. Those varied each crystal's translation and twin, and the number of each lead's atoms at its face (by whole formula units), which come from or go to its bulk. 2 of 2 independent searches ended within 0.01 J/m² of PET-MAD's lowest. r²SCAN relaxed 4 forms, and the lowest that kept both leads' crystals whole is given. The faces, their terminations and orientation, and the repeat were chosen, and not searched. The interfaces were kept sharp, so mixing and reaction weren't tried.", "resistance": "Landauer transmission at zero bias between two semi-infinite perfect crystals, from plane-wave PAW DFT in our DFT code, in r²SCAN, PBEsol and LAK (the meta-GGA of Lebeda, Aschebrock and Kümmel), all on one structure. The junction's potential comes from a slab of 246 atoms, with about 15 Å or more of each crystal, k-points that span 38 Å or more, a Gaussian smearing of 0.1 eV and no search for lower electronic states. Each crystal's potential comes from a bulk run of its own. The plane waves fade out smoothly around 450 eV in r²SCAN, 300 eV in PBEsol and 570 eV in LAK. The conductance per area, G, is averaged over the electrons' energies at 300 K, with the atoms at rest, and is summed over 62 inequivalent k-points in r²SCAN, on a fixed mesh of 12×10. With G₁ and G₂ the perfect crystals' ballistic conductances, the specific resistance is 1/G − (1/G₁ + 1/G₂)/2, a formula that takes the arriving electrons' directions to be randomised. 1 fΩ m² is 10⁻¹⁵ Ω m².", "adhesion": "The work of adhesion parts two materials. A bare lead is left with a perfect, pure face, for which any atoms come from or go to its bulk. Each half keeps the stack's plane lattice, and was shaken and relaxed by r²SCAN, with no search for reconstructions. The energies are single points with 20 k-points and 0.15 eV of smearing, extrapolated to none, each with a search for lower electronic states, which tries other magnetic orders in r²SCAN only. PBEsol and RPBE use r²SCAN's structures, scaled evenly to their own mean volume of the two leads."}, "checks_and_errors": {"resistance": "This method missed its lab check. On sharp joins of 27 pairs of elemental metals, the main method differed from the resistances measured in cold, mostly sputtered multilayers by a factor of 1.8 on average, with 16 too high, and several off by over threefold. A magnet counted by a quarter of the sum of its two spins' resistances. Without the 4 pairs that mix most in those samples the mean factor was 1.6. Where two pairs' measurements differ by over 75%, it ordered them rightly 83% of the time. Through a layer of h-BN it was many orders of magnitude under the one measurement, whose transferred sheet may not have been in clean contact. We found no usable measurement for a conducting liner, a residue or a compound's join. As a second code, SIESTA with TBtrans repeated 88 of our smaller junctions in PBEsol, on the same structures and by the same formula. Of those, 53 had a liner or residue, and 81 were drawn at random. It gave no result on 2 more. It hadn't finished 2 more. Our DFT code's whole resistance differed from SIESTA's by a median 1.9%, and by at most 17%.", "adhesion": "Works of adhesion missed our lab check, on 12 similar pairs, nearly all with Cu. Clean cells at 0 K differed from the measurements, most of which were made hot, by 99% of their size on average (10 too high).", "our_tests_of_these_stacks": "In 12 stacks, longer leads with refined k-points moved the resistance by under 4%, but by 9% through graphene. In eight, denser k-points moved the work by under 1%. Relaxing 4 Å more of each lead moved the work by up to 3%, and the resistance by up to 4% in six joins and by 5, 9 and 21% through three crystalline films. In 12 joins drawn at random, a search of twice the effort from another seed found a form over 0.01 J/m² lower once, by 0.02 J/m². Another orientation can change both values far more. ", "limits": "A real join is often rough, mixed or contaminated. A small repeat has no widely spaced misfit dislocations, and fixes the crystals' orientation and strain."}, "layers_in_r²SCAN": {"lower Mo": {"crystal": "bcc", "surface_cells": 12, "principal_strains_in_the_plane_percent": [1.7, -1.2], "strain_along_the_normal_percent": -0.3}, "upper ZrSi": {"crystal": "CrB type", "surface_cells": 6, "principal_strains_in_the_plane_percent": [1.2, -1.6], "strain_along_the_normal_percent": 0.1, "least_angle_between_its_closest_rows_and_those_of_the_crystal_below_deg": 0}, "atoms_added_to_the_lower_and_the_upper_lead's_perfect_face": [0, 0]}, "resistance": {"by_method": {"r²SCAN": {"specific_resistance_fOhm_m2": 4.11, "conductance_per_fOhm_m2": 0.1597, "perfect_crystal's_ballistic_conductance_per_fOhm_m2": {"lower Mo": 1.14, "upper ZrSi": 0.292}, "percent_of_channels_reflected": {"lower Mo": 86.0, "upper ZrSi": 45.2}, "percent_that_must_reflect_for_want_of_a_channel_at_the_same_wavevector_of_this_cell": {"lower Mo": 75.0, "upper ZrSi": 0.0}, "change_in_the_resistance_on_every_other_k_point_percent": 2.4}, "PBEsol": {"specific_resistance_fOhm_m2": 3.84, "conductance_per_fOhm_m2": 0.1693, "perfect_crystal's_ballistic_conductance_per_fOhm_m2": {"lower Mo": 1.19, "upper ZrSi": 0.305}, "percent_of_channels_reflected": {"lower Mo": 85.7, "upper ZrSi": 44.4}, "percent_that_must_reflect_for_want_of_a_channel_at_the_same_wavevector_of_this_cell": {"lower Mo": 74.0, "upper ZrSi": 0.0}, "change_in_the_resistance_on_every_other_k_point_percent": -1.3}, "LAK": {"specific_resistance_fOhm_m2": 4.15, "conductance_per_fOhm_m2": 0.1577, "perfect_crystal's_ballistic_conductance_per_fOhm_m2": {"lower Mo": 1.1, "upper ZrSi": 0.288}, "percent_of_channels_reflected": {"lower Mo": 85.7, "upper ZrSi": 45.3}, "percent_that_must_reflect_for_want_of_a_channel_at_the_same_wavevector_of_this_cell": {"lower Mo": 74.0, "upper ZrSi": 0.0}, "change_in_the_resistance_on_every_other_k_point_percent": 2.0}}, "range_across_methods_as_percent_of_their_mean": 7.7, "what_it_adds_to_a_via_of_10_by_10_nm_in_r²SCAN_ohm": 41.1, "specific_resistance_if_the_join_scattered_every_electron_at_random_from_r²SCAN's_leads_fOhm_m2": 2.15}, "adhesion": {"lower Mo | upper ZrSi": {"work_of_adhesion_J_m2": {"r²SCAN": 3.28, "PBEsol": 3.55, "RPBE": 2.83}, "work_functions_of_the_parted_faces_in_r²SCAN_eV": {"lower half": 4.51, "upper half": 3.1}}}, "with_copper_for_comparison": {"Cu(111) | Mo(110)": {"specific_resistance_fOhm_m2": {"r²SCAN": 1.46, "PBEsol": 1.39, "LAK": 1.53}, "work_of_adhesion_J_m2": {"r²SCAN": 3.58, "PBEsol": 3.82, "RPBE": 2.85}}, "Cu(111) | Zr-terminated ZrSi(010)": {"specific_resistance_fOhm_m2": {"r²SCAN": 3.98, "PBEsol": 3.89, "LAK": 3.99}, "work_of_adhesion_J_m2": {"r²SCAN": 2.49, "PBEsol": 2.73, "RPBE": 1.94}}}, "bonds_and_charges_in_r²SCAN": {"lower Mo | upper ZrSi": {"spacing_of_the_two_first_layers_A": 2.33, "their_ranges_of_heights_A": [0.43, 0.52], "pairs_of_the_two_materials": {"Mo-Si": {"shortest_A": 2.54, "within_3.07_A": {"per_nm2": 11.8, "mean_A": 2.73}}, "Mo-Zr": {"shortest_A": 2.67, "within_3.48_A": {"per_nm2": 18.9, "mean_A": 3.01}}}, "atoms_at_the_interface": {"lower Mo": {"Mo": {"atoms": 12, "mean_bader_charge_e": -0.1}}, "upper ZrSi": {"Zr": {"atoms": 6, "mean_bader_charge_e": 1.34}, "Si": {"atoms": 2, "mean_bader_charge_e": -1.02}}}}, "the leads' deeper relaxed planes": {"lower Mo": {"Mo": {"atoms": 24, "mean_bader_charge_e": 0.02}}, "upper ZrSi": {"Si": {"atoms": 12, "mean_bader_charge_e": -1.39}, "Zr": {"atoms": 12, "mean_bader_charge_e": 1.34}}}, "net_bader_charge_e_per_nm2": {"lower Mo": -1.1, "upper ZrSi": 1.1}}, "notes": ["r²SCAN found moments of up to 0.3 μB in the upper half, counting the slab's far faces. The other methods' single points lost them, so those moments may be an artefact of r²SCAN."], "structure": {"about": "The relaxed slab. Its first 24 atoms and its next 24 are perfect crystal, which the lower and the upper lead continue.", "cell_A": [[7.6276, 0.0, 0.0], [0.0, 11.0977, 0.0], [0.0, 0.0, 36.0]], "atoms_A": [["Mo", 5.085, 7.398, 8.722], ["Mo", 0.0, 8.323, 8.722], ["Mo", 2.543, 9.248, 8.722], ["Mo", 5.085, 10.173, 8.722], ["Mo", 0.0, 0.0, 8.722], ["Mo", 2.543, 0.925, 8.722], ["Mo", 5.085, 1.85, 8.722], ["Mo", 0.0, 2.774, 8.722], ["Mo", 2.543, 3.699, 8.722], ["Mo", 5.085, 4.624, 8.722], ["Mo", 0.0, 5.549, 8.722], ["Mo", 2.543, 6.474, 8.722], ["Mo", 6.356, 6.474, 6.5], ["Mo", 1.271, 7.398, 6.5], ["Mo", 3.814, 8.323, 6.5], ["Mo", 6.356, 9.248, 6.5], ["Mo", 1.271, 10.173, 6.5], ["Mo", 3.814, 0.0, 6.5], ["Mo", 6.356, 0.925, 6.5], ["Mo", 1.271, 1.85, 6.5], ["Mo", 3.814, 2.774, 6.5], ["Mo", 6.356, 3.699, 6.5], ["Mo", 1.271, 4.624, 6.5], ["Mo", 3.814, 5.549, 6.5], ["Si", 3.813, 9.709, 24.973], ["Si", -0.001, 9.709, 24.973], ["Si", 3.813, 6.01, 24.973], ["Si", -0.001, 6.01, 24.973], ["Si", 3.813, 2.311, 24.973], ["Si", -0.001, 2.311, 24.973], ["Zr", 5.72, 0.461, 25.635], ["Zr", 1.906, 0.461, 25.635], ["Zr", 5.72, 7.86, 25.635], ["Zr", 1.906, 7.86, 25.635], ["Zr", 5.72, 4.16, 25.635], ["Zr", 1.906, 4.16, 25.635], ["Zr", 3.813, 9.709, 27.724], ["Zr", -0.001, 9.709, 27.724], ["Zr", 3.813, 6.01, 27.724], ["Zr", -0.001, 6.01, 27.724], ["Zr", 3.813, 2.311, 27.724], ["Zr", -0.001, 2.311, 27.724], ["Si", 5.72, 0.461, 28.386], ["Si", 1.906, 0.461, 28.386], ["Si", 5.72, 7.86, 28.386], ["Si", 1.906, 7.86, 28.386], ["Si", 5.72, 4.16, 28.386], ["Si", 1.906, 4.16, 28.386], ["Mo", 1.306, 10.107, 15.297], ["Mo", 3.757, 0.066, 15.319], ["Mo", 6.287, 0.909, 15.537], ["Mo", 1.265, 1.847, 15.337], ["Mo", 3.824, 2.813, 15.163], ["Mo", 6.297, 3.749, 15.595], ["Mo", 1.33, 4.575, 15.595], ["Mo", 3.803, 5.511, 15.163], ["Mo", 6.363, 6.477, 15.337], ["Mo", 1.341, 7.414, 15.538], ["Mo", 3.87, 8.258, 15.319], ["Mo", 6.322, 9.314, 15.297], ["Mo", 2.548, 9.237, 13.156], ["Mo", 5.08, 10.184, 13.156], ["Mo", 7.612, 0.02, 13.172], ["Mo", 2.528, 0.926, 13.138], ["Mo", 5.103, 1.857, 13.167], ["Mo", 7.604, 2.789, 13.241], ["Mo", 2.512, 3.686, 13.13], ["Mo", 5.116, 4.637, 13.13], ["Mo", 0.024, 5.535, 13.241], ["Mo", 2.525, 6.466, 13.167], ["Mo", 5.1, 7.398, 13.138], ["Mo", 0.016, 8.304, 13.172], ["Mo", 3.815, 8.323, 10.944], ["Mo", 6.362, 9.249, 10.945], ["Mo", 1.266, 10.173, 10.945], ["Mo", 3.813, 0.001, 10.944], ["Mo", 6.359, 0.932, 10.955], ["Mo", 1.259, 1.848, 10.936], ["Mo", 3.81, 2.773, 10.937], ["Mo", 6.364, 3.703, 10.963], ["Mo", 1.264, 4.621, 10.963], ["Mo", 3.817, 5.551, 10.937], ["Mo", 6.369, 6.476, 10.936], ["Mo", 1.269, 7.392, 10.955], ["Zr", 0.0, 9.71, 17.833], ["Zr", 3.813, 9.71, 17.821], ["Zr", 7.608, 5.973, 17.863], ["Zr", 3.789, 6.033, 17.782], ["Zr", 0.018, 2.349, 17.863], ["Zr", 3.837, 2.288, 17.782], ["Si", 1.952, 0.443, 17.343], ["Si", 5.75, 0.472, 18.354], ["Si", 1.876, 7.85, 18.355], ["Si", 5.674, 7.88, 17.344], ["Si", 1.916, 4.155, 18.393], ["Si", 5.711, 4.166, 18.393], ["Si", 1.89, 9.775, 19.92], ["Si", 5.736, 9.644, 19.919], ["Si", 1.895, 6.002, 19.99], ["Si", 5.714, 6.068, 19.942], ["Si", 1.913, 2.253, 19.942], ["Si", 5.732, 2.319, 19.99], ["Zr", 3.843, 0.452, 20.62], ["Zr", 7.61, 0.46, 20.653], ["Zr", 3.783, 7.869, 20.62], ["Zr", 0.016, 7.862, 20.653], ["Zr", 3.813, 4.161, 20.636], ["Zr", -0.001, 4.161, 20.652], ["Zr", 1.907, 9.698, 22.726], ["Zr", 5.72, 9.72, 22.726], ["Zr", 1.909, 6.013, 22.732], ["Zr", 5.716, 6.003, 22.734], ["Zr", 1.91, 2.317, 22.734], ["Zr", 5.718, 2.308, 22.732], ["Si", 3.806, 0.46, 23.376], ["Si", 0.007, 0.461, 23.386], ["Si", 3.82, 7.861, 23.376], ["Si", 7.619, 7.86, 23.386], ["Si", 3.813, 4.16, 23.388], ["Si", -0.001, 4.16, 23.392]]}, "run_times": ["r²SCAN relaxation of a bulk crystal, in our DFT code (1 atoms): 4 s on 8 vCPUs (AMD EPYC).", "r²SCAN relaxation of a bulk crystal, in our DFT code (4 atoms): 19 s on 16 vCPUs (Intel Xeon).", "r²SCAN relaxation of the bulk crystals on their common plane lattice, in our DFT code (4 atoms): 57 s on 16 vCPUs (Intel Xeon).", "search for the stack's forms with the learned potentials PET-MAD-XS and PET-MAD, 2 runs (120 atoms): 488 to 741 s each on 16 vCPUs (AMD EPYC).", "r²SCAN relaxation of the stack, in our DFT code, 4 runs (118 to 120 atoms): 688 to 1,841 s each on 16 vCPUs (Intel Xeon).", "r²SCAN single point of a strained bulk crystal, in our DFT code (1 atoms): 49 s on 16 vCPUs (Intel Xeon).", "r²SCAN single point, in our DFT code (120 atoms): 70 s on one H100.", "r²SCAN relaxation of one of the parted halves, in our DFT code, 2 runs (60 atoms): 92 to 278 s each on 16 vCPUs (AMD EPYC, Intel Xeon).", "r²SCAN single point, in our DFT code, 2 runs (60 atoms): 815 to 1,401 s each on 16 vCPUs (AMD EPYC 9R45, Intel Xeon 6975P-C).", "PBEsol relaxation of a bulk crystal, in our DFT code (1 atoms): 6 s on 8 vCPUs (AMD EPYC).", "PBEsol relaxation of a bulk crystal, in our DFT code (4 atoms): 15 s on 16 vCPUs (AMD EPYC).", "PBEsol single point, in our DFT code, 2 runs (60 atoms): 163 to 308 s each on 16 vCPUs (AMD EPYC, AMD EPYC 9R45).", "RPBE relaxation of a bulk crystal, in our DFT code (1 atoms): 6 s on 8 vCPUs (AMD EPYC).", "RPBE relaxation of a bulk crystal, in our DFT code (4 atoms): 43 s on 16 vCPUs (Intel Xeon).", "RPBE single point, in our DFT code, 2 runs (60 atoms): 336 to 426 s each on 16 vCPUs (AMD EPYC, Intel Xeon).", "PBEsol single point, in our DFT code (120 atoms): 32 s on one H100.", "RPBE single point, in our DFT code (120 atoms): 33 s on one H100.", "r²SCAN transmission in our DFT code (246 atoms): 140 s on one H100.", "PBEsol transmission in our DFT code (246 atoms): 102 s on one H100.", "LAK transmission in our DFT code (246 atoms): 168 s on one H100."]}